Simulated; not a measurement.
{"formula": "WS2", "space_group": "P6_3/mmc", "property": "point defect", "of": {"defect": "B on S's site"}, "method": {"name": "HSE06 supercell at one k-point, with the atoms relaxed from where r²SCAN+rVV10 left them after a search in PBEsol, and corrected for its size, with r²SCAN+rVV10's changes of energy in a larger supercell of 114 atoms", "program": "VASP 6.6.1, with our DFT code for the band gap and the permittivities, and pydefect 0.10.1 for the correction", "known_error": "This sort of defect wasn't checked systematically, but donors' levels deeper than 0.1 eV were 0.3 eV from measured ones on average, and anion vacancies' 0.5 eV; those tests had no larger supercell and no relaxation in the hybrid. This method failed a later check on impurities of many sorts, though it would have passed without the cases in Ge. It missed 11 of 52 measured levels, and we allowed at most a fifth. With each missed one put at a band edge, it was off by 17% of the gap on average, and a guess of mid-gap by 24%. That leaves out 54 more, which it hadn't settled or hadn't been run for. Of the 33 in hosts other than Ge it missed 2, and was off by 9%, against that guess's 24%."}, "notes": ["Charges from +1 to −3 were calculated, in a supercell of 54 atoms whose images lie 9.5 Å apart. There, at one mean-value k-point, away from Γ, VASP relaxed 17 defect structures with PBEsol, and then, with r²SCAN+rVV10, the best at each charge that the defect held. A relaxation stops, often at its first step in the second functional, once it is predicted to gain under 4 meV more in the first or 8 meV in the second, and that gain is counted. One that runs out of steps may have up to 50 meV left. The size correction (after Kumagai and Oba) uses a static permittivity of 5.4 to 13.3 by axis.", "Only the nearest neighbours are listed, so longer bonds may be left out.", "The remaining notes are on the crystal's structure and ground state.", "The gap in r²SCAN+rVV10 is typically 20 to 30% too narrow, by our tests."], "caution": "Some of these results are doubtful; see the notes after them.", "values": {"host_band_gap_eV": 1.59, "stable_charges": [0, -1], "transition_levels": [{"charges": "0/-1", "above_valence_band_eV": null, "below_conduction_band_eV": null}]}, "structure": {"cell": {"a": 3.17, "c": 12.492}, "sites": [["W", "2c", "1/3", "2/3", 0.25], ["S", "4f", "1/3", "2/3", 0.6249]], "relaxed_in": "r²SCAN+rVV10", "starting_structure": "a measured one from the Crystallography Open Database"}, "ground_state": {"method": "r²SCAN+rVV10", "program": "our DFT code", "energy_above_hull_meV_per_atom": 0, "magnetic_order": "none"}, "notes_on_the_results": {"notes": ["VASP then relaxed the perfect cell and three of the defect's structures in HSE06, on the same lattice but without dispersion forces. The perfect cell's atoms moved by up to 0.02 Å, which gained 0.14 eV, and the defect's structures were given the same moves beforehand. The valence-band top is the perfect cell's highest level, moved by r²SCAN's step from its k-point to the true top. The gap of 1.59 eV is HSE06's by our DFT code on r²SCAN's structure, plus the 0.01 eV by which relaxing widened it at the cell's k-point. These values leave out spin–orbit coupling, which narrows the ground state's gap by 0.05 eV.", "A carrier that is widely spread in r²SCAN isn't shown to be localised in the hybrid. In so small a cell its exchange with itself and the size correction then make its level too deep, so that isn't settled. In our tests such acceptors came out 0.15 to 0.35 eV deeper than measured.", "With r²SCAN+rVV10, VASP also relaxed the states that are stable or nearly so in a larger supercell, of 114 atoms whose images lie 13.8 Å apart, and corrected them likewise. That changed their energies by −0.03 eV at 0 and −0.12 eV at −1. HSE06 wasn't run in that cell, and its energies at those charges are given the same changes.", "As the Fermi level rises through the gap, the defect's charge goes from 0 to −1. (0/−1) isn't settled, and came out 0.14 eV above the valence-band top and 1.45 eV below the conduction-band bottom. No positive state was found to be stable in the gap (though the crossing (+1/0) lies only 0.26 eV inside the valence band).", "Counting from the valence-band top, the study from r²SCAN+rVV10's energies, in HSE06's gap of 1.58 eV on r²SCAN's structure, has (0/−1) shallow, about 0.093 eV from the valence-band top by a hydrogen-like model.", "At a charge of −1, it has 3 W at 2.11 Å and 1 S at 2.54 Å, where S had 3 W at 2.39 Å, and lies 0.5 Å off the site. At a charge of 0, with one unpaired electron and 67% of the atoms' spin on four W, it has 3 W at 2.08 to 2.14 Å and 1 S at 2.48 Å, where S had 3 W at 2.39 Å, and lies 0.6 Å off the site.", "The defect's own relaxation in HSE06 gained 0.00 eV at +1, 0.00 eV at 0 and 0.00 eV at −1.", "The functionals r²SCAN+rVV10 and HSE06 agree that this defect can turn negative (an acceptor level), and that it is stable at a charge of 0 and −1. A level counts here however deep it is, and needn't dope the crystal. No level has a value in two of them. These results aren't independent: the hybrid starts from r²SCAN+rVV10's structures and spins and tries no other charge, and r²SCAN+rVV10 takes HSE06's band edges. The defect wasn't calculated in DD-RSH-CAM.", "Across a series of dopants on S's site in this crystal, r²SCAN+rVV10 and HSE06 agree on the trend of the levels that both give as values. Among 6 dopants, 13 pairs of those levels have the same charges and lie at least 5% of the gap apart in some functional, and both put 13 of these pairs in the same order. That leaves out any level that one of them doesn't settle, on which they may agree less. On whether a dopant can turn positive, negative, both or neither anywhere in the gap, they agree for 9 of the 9 whose stable charges both give. DD-RSH-CAM has too few of those levels to be compared."]}, "run_times": {"this_property": ["Our DFT code, r²SCAN single point, 2 runs (6 atoms): 5 s (98 k-points) and 5 s (432 k-points) on 4 vCPUs (AMD EPYC).", "Our DFT code, r²SCAN single point with band energies, 4 runs (6 atoms): from 4 s (98 k-points, bands at 7 k-points) to 5 s (98 k-points, bands at 21 k-points) on 4 vCPUs (AMD EPYC), summing to 18 s.", "Our DFT code, HSE06 single point with band energies (6 atoms, 243 k-points, bands at 4 k-points): 33 s on 16 vCPUs (AMD EPYC).", "Our DFT code, r²SCAN DFPT Γ-point phonons, permittivity and Born charges with their ground state (6 atoms, 243 k-points, further k-points of its own for the field's response): 18 s on 16 vCPUs (AMD EPYC).", "pydefect, finite-size charge corrections, 25 runs: 2 to 4 s each on 4 vCPUs (AMD EPYC), summing to 60 s.", "Its runs, timed or not, include those on the perfect crystal, and the semilocal search for the defect's structures."]}}